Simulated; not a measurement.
{"formula": "TiSe5", "space_group": "Cmcm", "property": "pair of antisites", "of": {"defect": "Se and Ti on each other's sites", "charge": 0}, "method": {"name": "r²SCAN+rVV10 supercell, relaxed in a fixed cell", "program": "dft", "known_error": "It wasn't checked against measurement; in our tests larger cells changed it by up to 0.52 eV, and may change it by more where the two atoms aren't neighbours or leave their sites."}, "notes": ["Two nearby atoms of unlike elements, from among Se and Ti, were exchanged in a supercell of 60 atoms that repeats every 11.2 Å, and all atoms were relaxed in the fixed cell.", "An element's sites are numbered in the order in which the structure lists them."], "caution": "The crystal's structure or ground state is in some doubt; see the notes after the results.", "values": {"energy_to_exchange_two_nearby_atoms_eV": 2.49}, "structure": {"cell": {"a": 3.565, "b": 13.451, "c": 12.183}, "sites": [["Ti", "4c", 0, 0.1819, 0.25], ["Se", "4c", 0, 0.8249, 0.25], ["Se", "8f", 0, 0.284, 0.0634], ["Se", "8f", 0, 0.4314, 0.6543]], "relaxed_in": "r²SCAN+rVV10", "starting_structure": "a calculated one, made by putting other elements into a structure from the Materials Project or the Crystallography Open Database and relaxing it with the learned potential PET-OMat"}, "ground_state": {"method": "r²SCAN+rVV10", "program": "dft", "energy_above_hull_meV_per_atom": 4, "magnetic_order": "none"}, "notes_on_the_results": {"notes": ["The cheapest pair that stays exchanged is Se2–Ti (2.66 Å), whose exchange takes 2.49 eV.", "The mean distance to the atoms that were nearest to each site goes from 2.57 to 2.56 Å with Ti on Se2's site (3 Se) and from 2.63 to 2.95 Å with Se on Ti's site (7 Se and 1 Ti, which end at 2.51 to 3.89 Å). Those atoms are each site's nearest before the swap, and needn't be so afterwards. The distances that shorten by 0.4 Å or more, to under 3.6 Å, are 1 Se–Ti from 3.31 to 2.53 Å, 1 Se–Se from 3.31 to 2.41 Å, 1 Se–Ti from 3.99 to 3.55 Å, 2 Se–Se from 4.24 to 3.42 Å and 2 Se–Se from 4.09 to 3.59 Å. In all, 2 Se move by 0.6 to 0.7 Å.", "One Se lies 7.3 Å away, about as far as the supercell reaches, yet its bond to one Se, which is 6.7 Å from the defect, goes from 2.94 to 2.80 Å. So the distortion may be that of the defect and its copies together, and a lone one's may differ. A learned potential (PET-OMat) gave DFT its first guesses, and found no other low minimum by pushing the atoms around this pair, leaving aside any in which it goes back. Also relaxed: Se1–Ti (4.80 Å) from a pushed guess, 2.24 eV higher. Se1–Ti (2.62 Å) doesn't count, since on relaxing one of the two atoms goes back to its own site. Se1–Ti (4.80 Å), which is much dearer, fails a check, so its own energy is unsure. Of the 28 atoms over 5.1 Å away, it moves 4 by more than the 0.5 Å that is allowed. The largest such move is Se's 0.69 Å, so the supercell may be too small for it, or the crystal unstable. A further pair was relaxed only with that potential, which puts Se3–Ti (2.62 Å) higher, though it can misrank them. The relaxation kept any symmetry that the pair has, which may be all that stops its atoms from going back.", "The remaining notes are on the crystal's structure and ground state.", "The ground state's bands, in r²SCAN+rVV10, touch or overlap only slightly, and that functional can close a real gap."]}, "run_times": {"this_property": ["The learned potential PET-OMat, relaxations of a supercell with an antisite pair, 2 runs (60 atoms): 40 s (3 defect positions) and 50 s (1 defect position) on 16 vCPUs.", "r²SCAN+rVV10 relaxation in a fixed cell, 5 runs (60 atoms, 8 k-points): from 58 s (8 steps) to 3.2 min (21 steps) on 16 vCPUs (AMD EPYC), summing to 9.4 min.", "r²SCAN+rVV10 single point, 9 runs (60 atoms): from 54 s (8 k-points, spin-polarised) to 1.8 min (32 k-points) on 16 vCPUs (AMD EPYC), summing to 12 min.", "r²SCAN+rVV10 single point, 2 runs (12 atoms): 13 s (40 k-points) and 23 s (160 k-points) on 4 vCPUs (AMD EPYC).", "Together these used 6.1 vCPU-hours.", "Its runs, timed or not, include those on the perfect crystal."]}}